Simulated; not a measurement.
{"material": "CuAu(101) on GaPO₄(01−12) (berlinite structure)", "family": "metal films on oxides and halides", "design": {"metal": "CuAu(101)", "substrate": "GaPO4(01-12)"}, "interface": "CuAu(101) on GaPO₄(01−12) (berlinite structure)", "metal_structure": "L1₀", "model": "A clean film on a clean face, at 0 K. It is strained to a common cell with at least six of its atoms to a layer, and never to a smaller one or a multiple of that, even where the two lattices match, so it usually meets the face at many different sites. The work of adhesion is the work to part them, or twice the metal's surface energy if that is less. The contact angle follows from it by the Young–Dupré equation.", "method": "r²SCAN+rVV10 with PAW at 450 eV, in the DFT code. The learned potential PET-MAD searched for the face's reconstruction and the film's placing, and DFT relaxed the lowest that it found, with the ceramic's lower half held and the film's outer layers rigid. There is no dipole correction. Each material's crystal and surface energy, and an insulator's band edges, were calculated once beforehand, and aren't among this design's timed runs.", "check_against_measurements": {"summary": "The work of adhesion was compared with published wetting, mostly read at second hand (Harding 1970, Ogino 1973, Li 1992, Gladkikh 2015, and others). Nearly all is of liquid drops, whose works were divided by 0.78, the median ratio of the liquids' measured tensions to the calculated surface energies. On 46 pairs, changes were 0.73 J/m² off, against 0.84 for predicting none, but changes of substrate alone were no better than predicting none, and Fe, Co and Ni on silica came out about 1 J/m² too low. So the least change is supported only for a change of metal. A single contact angle, fitted to all pairs, does better, at 0.60. Pairs that reacted in the laboratory were left out, though some are allowed here, such as Ti on MgO. The angle was not scored, and the height and the barrier are unchecked. Three pairs that were found later, on Y₂O₃ and BaTiO₃, were missed by 0.4 to 0.6 J/m², and leave those figures nearly as they are. Only 16 of the listed crystals were compared, so the rest are unchecked, as are films of Sb, Bi and compounds.", "properties": {"work of adhesion": {"bar": "missed, with an error in a change of 0.73 J/m² where at most 0.45 was allowed, and 73% of signs right where 80% were needed", "least_change_taken_as_resolved": "0.8 J/m²"}}, "failed": {"a work of adhesion's change between two substrates": "an error in a change of 0.68 J/m², against a bar of 0.45 and 0.60 for predicting no change"}}, "warnings": ["The film is perfectly ordered, and none of its elements is let gather at a face. Its contact angle is only formal."], "work_of_adhesion_J_per_m2": 0.85, "work_to_part_J_per_m2": 0.85, "work_to_part_before_sides_relax_J_per_m2": 1.57, "work_to_part_by_PET_MAD_J_per_m2": 0.62, "given_back_as_sides_relax_J_per_m2": {"film": 0.03, "ceramic": 0.69}, "contact_angle_degrees": 113, "metal_surface_energy_J_per_m2": 1.41, "ceramic_surface_energy_mean_of_both_faces_J_per_m2": 1.03, "first_layer_above_highest_ceramic_atom_angstrom": 1.93, "first_layer_to_nearest_ceramic_atom": {"Au–O": {"least_angstrom": 2.73, "mean_angstrom": 3.14, "film_atoms": 5, "film_atoms_near_the_least": 1, "near_means_within_angstrom": 0.35}, "Au–Ga": {"least_angstrom": 2.58, "mean_angstrom": 3.36, "film_atoms": 5, "film_atoms_near_the_least": 2, "near_means_within_angstrom": 0.35}, "Au–P": {"least_angstrom": 3.64, "mean_angstrom": 3.95, "film_atoms": 5, "film_atoms_near_the_least": 3, "near_means_within_angstrom": 0.35}, "Cu–O": {"least_angstrom": 1.93, "mean_angstrom": 2.6, "film_atoms": 5, "film_atoms_near_the_least": 2, "near_means_within_angstrom": 0.35}, "Cu–Ga": {"least_angstrom": 3.4, "mean_angstrom": 3.9, "film_atoms": 5, "film_atoms_near_the_least": 1, "near_means_within_angstrom": 0.35}, "Cu–P": {"least_angstrom": 3.17, "mean_angstrom": 3.52, "film_atoms": 5, "film_atoms_near_the_least": 2, "near_means_within_angstrom": 0.35}}, "in_the_top_angstrom_of_a_cell_of_the_bare_face": "5 O", "area_angstrom2": 67.1, "film_principal_strains": [0.0681, -0.026], "angle_as_laid_between_film_shortest_in_plane_bond_and_face_shortest_repeat_degrees": 29.8, "k_mesh": [5, 2, 1], "electron_barrier_with_HSE06_edges_eV": 2.67, "ceramic_HSE06_gap_on_its_mesh_eV": 6.73, "barrier_range_over_the_middle_atoms_eV": 0.65, "barrier_definition": "The bulk's HSE06 conduction edge, lined up on the electrostatic potential at the slab's middle atoms, less the slab's r²SCAN+rVV10 Fermi level. The range is the span of those atoms' line-ups. That span is between single sites of a thin, relaxed slab, and isn't the mean's error. In 173 test designs the innermost atoms alone moved the mean by at most about 0.25 eV.", "bulk_HSE06_and_r2SCAN_edges_seconds_on_16_CPUs": 39, "crystals": ["GaPO₄ is indexed in P3121, with a = 4.845 Å, c = 11.027 Å, as DFT relaxed it. It started from the Crystallography Open Database's entry 1518035, which PET-MAD relaxed first.", "CuAu is indexed in P4/mmm, with a = 2.845 Å, c = 3.533 Å, as DFT relaxed it. It started from the Crystallography Open Database's entry 9004223, which PET-MAD relaxed first."], "structure_relaxed_by_PET_MAD": {"cell_angstrom": [[4.845, 0.0, 0.0], [0.0, 13.857, 0.0], [0.0, 0.0, 28.546]], "elements": ["O", "O", "O", "O", "Ga", "P", "O", "O", "Ga", "P", "O", "O", "P", "Ga", "O", "O", "O", "O", "O", "O", "O", "O", "Ga", "P", "O", "O", "Ga", "P", "O", "O", "P", "Ga", "O", "O", "O", "O", "O", "O", "O", "O", "Ga", "P", "O", "O", "Ga", "P", "O", "O", "P", "Ga", "O", "O", "O", "O", "Cu", "Cu", "Cu", "Cu", "Cu", "Au", "Au", "Au", "Au", "Au", "Cu", "Cu", "Cu", "Cu", "Cu", "Au", "Au", "Au", "Au", "Au", "Cu", "Cu", "Cu", "Cu", "Cu", "Au", "Au", "Au", "Au", "Au", "Cu", "Cu", "Cu", "Cu", "Cu", "Au", "Au", "Au", "Au", "Au"], "positions_angstrom": [[3.423, 12.635, 5.5], [2.491, 5.379, 5.709], [3.351, 7.735, 6.13], [0.711, 1.066, 6.092], [3.597, 4.092, 6.609], [2.58, 11.627, 6.325], [2.189, 10.275, 5.687], [2.703, 2.506, 6.592], [4.74, 13.369, 6.599], [2.809, 6.449, 6.788], [3.576, 11.097, 7.419], [0.46, 3.511, 6.568], [1.225, 2.236, 6.932], [3.256, 9.304, 7.031], [1.346, 12.3, 6.93], [3.885, 5.675, 7.597], [1.622, 6.862, 7.692], [3.688, 13.845, 8.04], [1.105, 1.915, 8.437], [3.729, 8.66, 8.71], [0.649, 10.251, 9.437], [3.189, 3.619, 9.442], [1.326, 6.473, 9.5], [3.752, 13.405, 9.506], [3.016, 12.082, 9.761], [0.376, 4.962, 9.894], [2.193, 2.157, 9.899], [4.608, 9.086, 9.899], [0.376, 13.209, 9.904], [2.989, 6.066, 10.174], [3.765, 4.765, 10.307], [1.332, 11.705, 10.322], [3.159, 0.686, 10.356], [0.687, 7.944, 10.316], [3.712, 9.425, 11.104], [1.2, 2.45, 11.444], [3.719, 4.33, 11.815], [1.392, 11.189, 12.084], [3.131, 12.733, 13.044], [1.034, 6.152, 12.092], [3.742, 8.917, 12.848], [1.386, 1.968, 12.9], [0.575, 0.73, 13.25], [2.832, 7.367, 13.385], [0.28, 4.676, 12.933], [2.189, 11.557, 13.351], [2.858, 1.753, 13.215], [0.576, 8.37, 13.386], [1.335, 7.042, 13.32], [3.767, 0.32, 14.034], [0.887, 3.196, 13.779], [3.072, 10.321, 13.761], [1.222, 11.827, 14.488], [0.836, 6.016, 14.406], [1.273, 0.519, 16.457], [1.176, 3.205, 16.356], [1.108, 6.027, 16.401], [1.189, 8.802, 16.494], [1.216, 11.538, 16.392], [3.587, 1.877, 16.314], [3.47, 4.612, 16.454], [3.47, 7.404, 16.476], [3.559, 10.175, 16.466], [3.653, 13.005, 16.362], [3.018, 0.481, 18.614], [3.012, 3.204, 18.602], [3.016, 6.012, 18.642], [3.028, 8.813, 18.638], [3.03, 11.615, 18.591], [0.574, 1.873, 18.617], [0.609, 4.631, 18.594], [0.591, 7.397, 18.632], [0.617, 10.201, 18.622], [0.603, 12.954, 18.614], [0.034, 0.482, 20.83], [0.034, 3.253, 20.83], [0.034, 6.024, 20.83], [0.034, 8.796, 20.83], [0.034, 11.567, 20.83], [2.457, 1.867, 20.83], [2.457, 4.639, 20.83], [2.457, 7.41, 20.83], [2.457, 10.182, 20.83], [2.457, 12.953, 20.83], [1.94, 0.482, 23.046], [1.94, 3.253, 23.046], [1.94, 6.024, 23.046], [1.94, 8.796, 23.046], [1.94, 11.567, 23.046], [-0.482, 1.867, 23.046], [-0.482, 4.639, 23.046], [-0.482, 7.41, 23.046], [-0.482, 10.182, 23.046], [-0.482, 12.953, 23.046]]}, "structure_relaxed_by_DFT": {"cell_angstrom": [[4.845, 0.0, 0.0], [0.0, 13.857, 0.0], [0.0, 0.0, 28.546]], "elements": ["O", "O", "O", "O", "Ga", "P", "O", "O", "Ga", "P", "O", "O", "P", "Ga", "O", "O", "O", "O", "O", "O", "O", "O", "Ga", "P", "O", "O", "Ga", "P", "O", "O", "P", "Ga", "O", "O", "O", "O", "O", "O", "O", "O", "Ga", "P", "O", "O", "Ga", "P", "O", "O", "P", "Ga", "O", "O", "O", "O", "Cu", "Cu", "Cu", "Cu", "Cu", "Au", "Au", "Au", "Au", "Au", "Cu", "Cu", "Cu", "Cu", "Cu", "Au", "Au", "Au", "Au", "Au", "Cu", "Cu", "Cu", "Cu", "Cu", "Au", "Au", "Au", "Au", "Au", "Cu", "Cu", "Cu", "Cu", "Cu", "Au", "Au", "Au", "Au", "Au"], "positions_angstrom": [[3.423, 12.635, 5.5], [2.491, 5.379, 5.709], [3.351, 7.735, 6.13], [0.711, 1.066, 6.092], [3.597, 4.092, 6.609], [2.58, 11.627, 6.325], [2.189, 10.275, 5.687], [2.703, 2.506, 6.592], [4.74, 13.369, 6.599], [2.809, 6.449, 6.788], [3.576, 11.097, 7.419], [0.46, 3.511, 6.568], [1.225, 2.236, 6.932], [3.256, 9.304, 7.031], [1.346, 12.3, 6.93], [3.885, 5.675, 7.597], [1.622, 6.862, 7.692], [3.688, 13.845, 8.04], [1.105, 1.915, 8.437], [3.729, 8.66, 8.71], [0.649, 10.251, 9.437], [3.189, 3.619, 9.442], [1.326, 6.473, 9.5], [3.752, 13.405, 9.506], [3.016, 12.082, 9.761], [0.376, 4.962, 9.894], [2.193, 2.157, 9.899], [4.608, 9.086, 9.899], [0.376, 13.209, 9.904], [2.993, 6.07, 10.153], [3.765, 4.767, 10.315], [1.33, 11.704, 10.332], [3.16, 0.688, 10.343], [0.701, 7.952, 10.295], [3.709, 9.413, 11.097], [1.155, 2.416, 11.398], [3.71, 4.349, 11.818], [1.38, 11.173, 12.07], [3.112, 12.746, 12.991], [1.033, 6.16, 12.054], [3.751, 8.93, 12.856], [1.358, 1.962, 12.866], [0.543, 0.734, 13.244], [2.844, 7.369, 13.338], [0.265, 4.705, 12.954], [2.184, 11.568, 13.333], [2.833, 1.732, 13.148], [0.597, 8.385, 13.343], [1.346, 7.051, 13.277], [3.723, 0.322, 14.04], [0.89, 3.202, 13.727], [3.082, 10.343, 13.741], [1.212, 11.843, 14.455], [0.849, 6.031, 14.364], [1.296, 0.539, 16.425], [1.216, 3.209, 16.344], [1.156, 6.048, 16.376], [1.232, 8.813, 16.445], [1.225, 11.534, 16.355], [3.613, 1.89, 16.286], [3.486, 4.629, 16.399], [3.507, 7.416, 16.425], [3.582, 10.181, 16.42], [3.64, 13.012, 16.345], [3.021, 0.498, 18.567], [3.016, 3.212, 18.54], [3.012, 6.019, 18.572], [3.037, 8.821, 18.579], [3.032, 11.622, 18.532], [0.579, 1.876, 18.564], [0.6, 4.64, 18.534], [0.593, 7.408, 18.565], [0.622, 10.208, 18.56], [0.611, 12.963, 18.546], [0.02, 0.489, 20.738], [0.02, 3.261, 20.738], [0.02, 6.032, 20.738], [0.02, 8.803, 20.738], [0.02, 11.575, 20.738], [2.443, 1.875, 20.738], [2.443, 4.646, 20.738], [2.443, 7.418, 20.738], [2.443, 10.189, 20.738], [2.443, 12.96, 20.738], [1.926, 0.489, 22.954], [1.926, 3.261, 22.954], [1.926, 6.032, 22.954], [1.926, 8.803, 22.954], [1.926, 11.575, 22.954], [-0.496, 1.875, 22.954], [-0.496, 4.646, 22.954], [-0.496, 7.418, 22.954], [-0.496, 10.189, 22.954], [-0.496, 12.96, 22.954]]}, "run_times": ["search of a film's placings with PET-MAD (94 atoms): 91 s on 16 vCPUs (AMD EPYC).", "r²SCAN+rVV10 relaxation of a slab, 6 runs (40 to 94 atoms): 43 to 435 s each on 16 vCPUs (AMD EPYC, Intel Xeon).", "r²SCAN+rVV10 levels of a slab (94 atoms): 93 s on 16 vCPUs (Intel Xeon)."]}